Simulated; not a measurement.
{"material": "amorphous SiO₂/largely crystalline HfO₂ with an oxide layer of 75% V and 25% Ca", "family": "dipole layers between amorphous silica and largely crystalline hafnia", "design": {"dopant": "Ca", "codopant": "V", "share": 75}, "added_cations_1e14_per_cm2": {"Ca": 1.81, "V": 5.44}, "method": "Learned potentials made this structure. NEP89 quenched the two films, and PET-MAD relaxed them, and then, with every mass set to 25 u, melted the middle of the stack at 5000 K, held it at 3200 K for 4.5 ps, cooled it to 1400 K in 9 ps and then to 100 K, and relaxed it. r²SCAN at 500 eV (PAW, Γ point, dipole correction) then relaxed it for up to 12 steps, towards 0.12 eV/Å. Atoms tagged 0 stayed where the potentials put them, and those tagged 2 moved as one body. The undoped stacks' and crystalline oxides' values were calculated beforehand in the DFT code, with the same PAW files. A threshold shift is the vacuum step of a blank, which is the same stack with a layer of HfO₂, less this stack's.", "check_against_measurements": "This method missed its check: for six elements, differences between mean shifts were 0.32 V off, where 0.25 was allowed and predicting no change gives 0.44. That supports a large change's direction, and not its size. The other quantities are unchecked. No measured shift was compared for Ca. No measured shift was compared for V.", "limits": "There is no silicon channel, gate metal or fixed charge, and the layer was put at the interface by hand. The potentials have no explicit long-range electrostatics. PET-MAD's energies favour large dipoles more than r²SCAN's do, so it probably exaggerates differences between layers. The slab's free faces can set its gap. The melt's height is fixed by an assumed volume for each oxide, which the added thickness mostly repeats.", "note": "This is one small glass. Its step scatters from glass to glass by 0.6 to 1.2 V, depending on the layer, so only the mean of many is a prediction. A state's shares are as the DFT code divides it among the atoms, and another division would give other shares.", "zero_of_the_shifts": "The blank only adds HfO₂ to HfO₂, which should shift nothing, yet its vacuum step lies 0.26 ± 0.05 V from that of the stack with no layer, for an unknown cause. So the zero of these shifts is unsure by about that much, and those from the blank were mostly more negative than the measured ones.", "threshold_shift_of_all_cells_V": {"mean": -0.392, "standard_error": 0.072, "cells": 125, "mean_from_the_stack_with_no_layer": -0.116}, "r2SCAN": {"vacuum_step_hafnia_less_silica_eV": -0.667, "slab_gap_eV": 2.341, "highest_filled_state_shares": {"Si": 0.0, "O": 0.94, "Hf": 0.05, "V": 0.01, "Ca": 0.0}, "lowest_empty_state_shares": {"Si": 0.0, "O": 0.24, "Hf": 0.04, "V": 0.72, "Ca": 0.0}, "threshold_shift_V": -0.574, "largest_force_left_eV_per_angstrom": 0.08, "dopants": {"Ca": {"effective_coordination_number": 4.87, "oxygen_bond_angstrom": 2.386, "share_of_its_oxygens_on_Si": 0.1, "share_of_its_oxygens_on_Hf": 0.8}, "V": {"effective_coordination_number": 3.9, "oxygen_bond_angstrom": 1.716, "share_of_its_oxygens_on_Si": 0.29, "share_of_its_oxygens_on_Hf": 0.5}}, "Si_O_Si_bridges": 44, "oxygens_on_one_Si": 8, "O_O_bonds": 0}, "structure_from_the_learned_potentials": {"cell_angstrom": [10.5, 10.5, 30.0], "elements": "Si Si O O O O Si Si O Si Si Si O O Si O O O O O Si Si Si O Si Si O O Si Si O Si O O O O O Si Si O O O O O O O O O O O Si O Si O O O Si O O O Si O O O O O O O O Si Si O O O O O Hf Hf Hf O O O Hf O O O O O Hf O Hf O Hf O O O O Hf O O Hf O Hf Hf Hf O O Hf Hf O Hf O O O O O Hf O O O O O Hf Hf Hf O Hf O Hf O O O O O O Hf O O O O O Hf O Hf O V O O V O O O V O O O V O O O Ca O O O V Ca V O O", "tags": "1110111010001000001010101001111100010000111001100100101001011110011001011121111112121222212121211222122211121122221211122121211222111122222211211111111111111111111111111", "positions_angstrom": [[3.598, 7.516, 12.1], [8.166, 1.009, 9.341], [1.83, 5.612, 9.675], [2.651, 1.291, 7.37], [2.132, 6.809, 12.125], [8.439, 9.737, 12.369], [4.949, 9.196, 14.061], [8.625, 1.405, 6.261], [7.735, 7.092, 12.69], [2.862, 2.906, 7.301], [1.826, 6.92, 8.653], [10.411, 3.842, 6.211], [5.368, 4.212, 13.132], [6.499, 3.457, 7.534], [7.624, 4.631, 7.578], [4.256, 3.054, 6.379], [7.015, 5.874, 6.754], [8.949, 10.359, 5.838], [6.088, 9.09, 12.904], [7.37, 8.236, 5.712], [9.778, 10.167, 11.56], [3.783, 0.12, 7.408], [2.371, 4.109, 10.078], [3.461, 9.398, 6.376], [7.365, 8.54, 12.069], [7.291, 8.768, 8.919], [8.755, 1.414, 7.904], [1.224, 4.709, 15.589], [1.491, 1.446, 11.35], [7.379, 3.967, 10.369], [0.155, 0.911, 12.15], [4.812, 4.769, 11.714], [2.096, 7.242, 5.507], [6.136, 8.044, 8.028], [7.091, 1.838, 5.774], [2.687, 2.216, 14.845], [9.135, 4.276, 7.124], [0.604, 6.722, 5.995], [6.324, 7.329, 6.565], [3.176, 3.6, 8.759], [4.378, 0.241, 14.161], [1.793, 0.273, 10.275], [7.698, 2.377, 10.114], [7.843, 4.937, 9.142], [9.776, 2.42, 5.629], [7.304, 8.214, 10.458], [1.614, 8.342, 9.369], [1.421, 3.504, 6.794], [3.222, 7.095, 7.83], [1.351, 2.899, 10.592], [3.409, 7.758, 6.352], [8.639, 8.682, 7.959], [8.424, 5.632, 12.833], [4.869, 7.239, 5.843], [3.829, 8.151, 13.549], [10.0, 7.893, 5.73], [8.78, 8.806, 6.311], [4.713, 6.408, 11.713], [7.026, 10.352, 9.166], [8.084, 4.517, 11.717], [2.884, 0.912, 13.952], [5.79, 4.203, 10.563], [3.53, 8.766, 11.083], [5.224, 0.85, 7.183], [3.758, 9.966, 8.869], [2.708, 1.378, 12.41], [3.343, 4.235, 11.357], [0.204, 5.249, 5.374], [0.657, 6.54, 7.612], [2.659, 9.467, 9.918], [5.748, 2.313, 6.662], [9.355, 0.227, 10.111], [4.191, 8.618, 18.317], [6.392, 2.339, 21.031], [7.951, 2.617, 24.621], [6.255, 0.844, 18.863], [7.201, 5.886, 19.004], [4.607, 4.56, 20.559], [5.044, 7.95, 20.361], [3.762, 9.57, 20.701], [3.622, 0.832, 18.844], [2.701, 6.122, 24.614], [10.302, 7.879, 20.519], [10.393, 2.62, 24.563], [8.773, 0.995, 18.988], [7.953, 6.116, 24.616], [2.694, 9.621, 24.618], [10.346, 7.872, 22.607], [9.097, 7.869, 24.193], [1.053, 9.579, 20.941], [6.51, 9.617, 23.093], [0.976, 2.711, 20.857], [9.098, 0.866, 24.195], [1.434, 7.758, 19.14], [7.624, 4.363, 22.804], [6.288, 9.736, 20.951], [9.448, 8.581, 18.7], [3.845, 0.868, 24.194], [5.097, 0.867, 22.609], [7.626, 0.864, 22.807], [2.358, 2.418, 19.315], [5.097, 7.866, 22.606], [3.845, 7.87, 24.19], [3.847, 4.369, 24.195], [10.136, 0.935, 20.518], [9.025, 9.647, 20.846], [0.59, 5.061, 18.681], [1.261, 6.122, 23.087], [7.662, 9.767, 19.36], [6.021, 4.115, 19.205], [6.511, 6.116, 23.092], [7.625, 7.868, 22.805], [5.097, 4.367, 22.61], [10.348, 0.868, 22.608], [1.083, 0.794, 19.134], [10.394, 6.121, 24.56], [4.408, 7.225, 16.744], [8.409, 6.624, 17.18], [2.796, 4.415, 19.628], [2.375, 7.872, 22.799], [2.376, 0.871, 22.802], [3.866, 2.571, 20.716], [6.51, 2.614, 23.094], [7.505, 2.59, 19.403], [1.258, 9.621, 23.088], [8.995, 2.766, 20.759], [4.934, 0.845, 20.506], [10.389, 9.621, 24.563], [1.262, 2.62, 23.09], [2.7, 2.621, 24.619], [3.664, 6.472, 20.25], [10.202, 8.713, 16.117], [8.929, 6.27, 20.315], [2.501, 7.844, 15.788], [5.136, 9.617, 24.561], [9.098, 4.365, 24.191], [5.142, 2.617, 24.567], [5.143, 6.121, 24.566], [7.946, 9.617, 24.626], [2.376, 4.37, 22.804], [6.128, 6.074, 20.907], [10.035, 4.542, 20.414], [10.348, 4.366, 22.605], [2.359, 9.634, 19.223], [7.59, 9.377, 17.141], [1.517, 3.115, 15.928], [6.175, 3.559, 15.763], [10.017, 5.903, 12.649], [2.06, 5.982, 19.052], [2.851, 6.114, 17.61], [7.969, 5.069, 14.302], [5.265, 6.042, 15.184], [6.156, 4.718, 14.659], [8.545, 4.24, 18.682], [5.654, 6.263, 17.822], [5.248, 8.823, 15.607], [1.462, 9.113, 15.737], [2.343, 2.996, 17.435], [6.824, 7.925, 19.32], [1.98, 9.935, 17.083], [9.6, 4.692, 16.536], [0.92, 6.093, 20.996], [10.472, 2.563, 16.15], [1.829, 10.242, 14.402], [0.53, 7.344, 12.541], [4.956, 0.088, 17.104], [8.874, 8.285, 17.125], [0.586, 7.934, 14.0], [0.074, 8.72, 11.515]]}, "structure_after_r2SCAN": {"cell_angstrom": [10.5, 10.5, 30.0], "elements": "Si Si O O O O Si Si O Si Si Si O O Si O O O O O Si Si Si O Si Si O O Si Si O Si O O O O O Si Si O O O O O O O O O O O Si O Si O O O Si O O O Si O O O O O O O O Si Si O O O O O Hf Hf Hf O O O Hf O O O O O Hf O Hf O Hf O O O O Hf O O Hf O Hf Hf Hf O O Hf Hf O Hf O O O O O Hf O O O O O Hf Hf Hf O Hf O Hf O O O O O O Hf O O O O O Hf O Hf O V O O V O O O V O O O V O O O Ca O O O V Ca V O O", "tags": "1110111010001000001010101001111100010000111001100100101001011110011001011121111112121222212121211222122211121122221211122121211222111122222211211111111111111111111111111", "positions_angstrom": [[3.671, 7.618, 12.19], [8.181, 1.007, 9.355], [1.841, 5.638, 9.685], [2.651, 1.291, 7.37], [2.222, 6.878, 12.278], [8.541, 9.726, 12.366], [5.123, 9.42, 13.975], [8.625, 1.405, 6.261], [7.761, 7.112, 12.674], [2.862, 2.906, 7.301], [1.826, 6.92, 8.653], [10.411, 3.842, 6.211], [5.295, 4.371, 13.231], [6.499, 3.457, 7.534], [7.624, 4.631, 7.578], [4.256, 3.054, 6.379], [7.015, 5.874, 6.754], [8.949, 10.359, 5.838], [6.17, 9.189, 12.758], [7.37, 8.236, 5.712], [9.865, 10.199, 11.569], [3.783, 0.12, 7.408], [2.397, 4.146, 10.081], [3.461, 9.398, 6.376], [7.452, 8.556, 12.031], [7.291, 8.768, 8.919], [8.755, 1.414, 7.904], [1.94, 5.107, 15.631], [1.52, 1.527, 11.355], [7.442, 3.99, 10.406], [0.186, 0.985, 12.147], [4.836, 4.862, 11.761], [2.096, 7.242, 5.507], [6.136, 8.044, 8.028], [7.091, 1.838, 5.774], [3.057, 2.465, 14.85], [9.135, 4.276, 7.124], [0.604, 6.722, 5.995], [6.324, 7.329, 6.565], [3.176, 3.6, 8.759], [4.599, 0.468, 13.9], [1.839, 0.315, 10.322], [7.727, 2.388, 10.124], [7.843, 4.937, 9.142], [9.776, 2.42, 5.629], [7.388, 8.202, 10.432], [1.629, 8.357, 9.363], [1.421, 3.504, 6.794], [3.222, 7.095, 7.83], [1.35, 2.962, 10.573], [3.409, 7.758, 6.352], [8.639, 8.682, 7.959], [8.479, 5.669, 12.85], [4.869, 7.239, 5.843], [3.996, 8.307, 13.603], [10.0, 7.893, 5.73], [8.78, 8.806, 6.311], [4.753, 6.501, 11.727], [7.026, 10.352, 9.166], [8.251, 4.561, 11.689], [3.129, 1.182, 13.908], [5.874, 4.254, 10.685], [3.529, 8.825, 11.126], [5.224, 0.85, 7.183], [3.758, 9.966, 8.869], [2.733, 1.611, 12.403], [3.394, 4.3, 11.331], [0.204, 5.249, 5.374], [0.657, 6.54, 7.612], [2.664, 9.485, 9.938], [5.748, 2.313, 6.662], [9.385, 0.224, 10.114], [4.773, 9.136, 18.369], [6.984, 2.967, 21.133], [8.592, 3.188, 24.735], [6.893, 1.406, 18.991], [7.823, 6.447, 19.094], [5.279, 5.063, 20.678], [5.673, 8.496, 20.5], [4.4, 10.11, 20.79], [4.27, 1.356, 18.93], [3.342, 6.693, 24.728], [10.926, 8.452, 20.63], [11.033, 3.191, 24.677], [9.412, 1.546, 19.129], [8.594, 6.687, 24.73], [3.335, 10.192, 24.732], [10.987, 8.444, 22.721], [9.738, 8.44, 24.307], [1.696, 10.154, 21.036], [7.151, 10.188, 23.207], [1.608, 3.281, 20.938], [9.739, 1.437, 24.309], [2.046, 8.299, 19.248], [8.264, 4.935, 22.918], [6.923, 10.304, 21.076], [10.036, 9.148, 18.79], [4.485, 1.439, 24.308], [5.737, 1.438, 22.723], [8.266, 1.436, 22.921], [3.014, 2.967, 19.374], [5.738, 8.437, 22.72], [4.485, 8.441, 24.304], [4.488, 4.94, 24.309], [10.797, 1.496, 20.627], [9.668, 10.193, 20.964], [1.258, 5.531, 18.85], [1.902, 6.693, 23.201], [8.283, 10.333, 19.503], [6.652, 4.688, 19.265], [7.152, 6.687, 23.206], [8.265, 8.439, 22.919], [5.737, 4.938, 22.724], [10.989, 1.439, 22.722], [1.733, 1.359, 19.225], [11.034, 6.692, 24.674], [4.934, 7.664, 16.817], [9.057, 7.154, 17.304], [3.468, 4.942, 19.766], [3.015, 8.443, 22.913], [3.016, 1.442, 22.916], [4.472, 3.088, 20.823], [7.15, 3.185, 23.208], [8.146, 3.148, 19.53], [1.899, 10.192, 23.202], [9.613, 3.316, 20.899], [5.559, 1.397, 20.612], [11.029, 10.192, 24.677], [1.902, 3.191, 23.204], [3.34, 3.192, 24.733], [4.309, 7.006, 20.379], [10.639, 9.312, 16.198], [9.584, 6.844, 20.407], [2.887, 8.253, 15.971], [5.776, 10.188, 24.675], [9.738, 4.936, 24.305], [5.782, 3.188, 24.681], [5.784, 6.692, 24.68], [8.587, 10.188, 24.74], [3.016, 4.941, 22.918], [6.765, 6.613, 21.011], [10.66, 5.084, 20.565], [10.988, 4.937, 22.719], [2.997, 10.18, 19.301], [8.053, 9.91, 17.283], [2.205, 3.533, 16.064], [6.116, 3.633, 15.794], [10.071, 6.015, 12.824], [2.713, 6.519, 19.263], [3.458, 6.603, 17.795], [7.921, 5.078, 14.257], [5.438, 6.233, 15.33], [6.163, 4.828, 14.729], [9.191, 4.8, 18.826], [6.349, 6.874, 17.823], [5.586, 9.21, 15.517], [1.916, 9.57, 15.921], [3.208, 3.51, 17.47], [7.442, 8.48, 19.468], [2.538, 10.481, 17.162], [10.491, 5.283, 16.884], [1.575, 6.653, 21.106], [11.183, 3.1, 16.554], [2.115, 10.513, 14.444], [0.631, 7.431, 12.716], [5.653, 0.521, 17.195], [9.376, 8.841, 17.252], [0.75, 8.03, 14.166], [0.226, 8.79, 11.626]]}, "run_times": ["melt and quench of 2 cells with the learned potential PET-MAD, 64 runs (169 atoms): 3,159 to 12,857 s each on 4 vCPUs (AMD EPYC, Intel Xeon).", "r²SCAN relaxation, 128 runs (169 atoms): 112 to 1,063 s each on 16 vCPUs (AMD EPYC, Intel Xeon).", "HSE06 single point, 4 runs (169 atoms): 953 to 1,256 s each on 16 vCPUs (AMD EPYC, Intel Xeon)."]}